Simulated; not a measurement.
{"material": "amorphous SiO₂/largely crystalline HfO₂ with an oxide layer of 50% Dy and 50% Y", "family": "dipole layers between amorphous silica and largely crystalline hafnia", "design": {"dopant": "Dy", "codopant": "Y", "share": 50}, "added_cations_1e14_per_cm2": {"Dy": 3.63, "Y": 3.63}, "method": "Learned potentials made this structure. NEP89 quenched the two films, and PET-MAD relaxed them, and then, with every mass set to 25 u, melted the middle of the stack at 5000 K, held it at 3200 K for 4.5 ps, cooled it to 1400 K in 9 ps and then to 100 K, and relaxed it. r²SCAN in our DFT code at 500 eV (PAW, Γ point, dipole correction) then relaxed it for up to 12 steps, towards 0.12 eV/Å. Atoms tagged 0 stayed where the potentials put them, and those tagged 2 moved as one body. The undoped stacks' and crystalline oxides' values were calculated beforehand in our DFT code, with the same PAW files. A threshold shift is the vacuum step of a blank, which is the same stack with a layer of HfO₂, less this stack's. The learned potential is poor for open 4f shells, so it melted Y in place of Dy, and only the DFT relaxation tells the two apart. There Dy is trivalent, with its 4f electrons held in the core, so their levels are left out of the gap.", "check_against_measurements": "This method missed its check: for six elements, differences between mean shifts were 0.32 V off, where 0.25 was allowed and predicting no change gives 0.44. That supports a large change's direction, and not its size. The other quantities are unchecked. Measured with Dy alone, in other stacks: about −0.25 V from a 1 nm cap, of which an unknown share reached the interface (Van Elshocht et al., Journal of Vacuum Science and Technology B 27, 209, 2009). Measured with Y alone, in other stacks: −0.14 V for 0.1 nm of its oxide, and −0.22 V for 0.7 nm (Zheng et al., IEEE Transactions on Electron Devices, 2022).", "limits": "There is no silicon channel, gate metal or fixed charge, and the layer was put at the interface by hand. The potentials have no explicit long-range electrostatics. PET-MAD's energies favour large dipoles more than r²SCAN's do, so it probably exaggerates differences between layers. The slab's free faces can set its gap. The melt's height is fixed by an assumed volume for each oxide, which the added thickness mostly repeats.", "note": "This is one small glass. Its step scatters from glass to glass by 0.6 to 1.2 V, depending on the layer, so only the mean of many is a prediction. A state's shares are as our DFT code divides it among the atoms, and another division would give other shares.", "caution": "Some of these results are doubtful; see the notes after them.", "zero_of_the_shifts": "The blank only adds HfO₂ to HfO₂, which should shift nothing, yet its vacuum step lies 0.26 ± 0.05 V from that of the stack with no layer, for an unknown cause. So the zero of these shifts is unsure by about that much, and those from the blank were mostly more negative than the measured ones.", "threshold_shift_of_all_cells_V": {"mean": -0.301, "standard_error": 0.07, "cells": 128, "mean_from_the_stack_with_no_layer": -0.036}, "r2SCAN": {"vacuum_step_hafnia_less_silica_eV": -1.217, "slab_gap_eV": 4.408, "highest_filled_state_shares": {"O": 0.95, "Si": 0.03, "Hf": 0.01, "Dy": 0.0, "Y": 0.01}, "lowest_empty_state_shares": {"O": 0.49, "Si": 0.02, "Hf": 0.38, "Dy": 0.04, "Y": 0.07}, "threshold_shift_V": -0.41, "largest_force_left_eV_per_angstrom": 0.049, "dopants": {"Dy": {"effective_coordination_number": 5.6, "oxygen_bond_angstrom": 2.272, "share_of_its_oxygens_on_Si": 0.2, "share_of_its_oxygens_on_Hf": 0.7}, "Y": {"effective_coordination_number": 4.54, "oxygen_bond_angstrom": 2.235, "share_of_its_oxygens_on_Si": 0.41, "share_of_its_oxygens_on_Hf": 0.47}}, "Si_O_Si_bridges": 42, "oxygens_on_one_Si": 12, "O_O_bonds": 0}, "structure_from_the_learned_potentials": {"cell_angstrom": [10.5, 10.5, 30.0], "elements": "O O O Si O Si Si Si O O O O O O Si O Si Si O O O O O O Si O Si O O Si Si Si O Si O O O Si Si O O O O O O O O Si O O O Si O Si O O O O O O Si O Si O Si O Si O Si O Si O O O O O O O Hf O O O O O O Hf Hf Hf O Hf O Hf O O Hf O O O O O O O O O O Hf O O Hf O O O O Hf O Hf Hf O O O O Hf O Hf O O Hf O O O Hf Hf O O Hf Hf Hf Hf O Hf Hf O O Hf Dy O O Dy O O Dy O O O O Y O Dy Y O Y O O Y", "tags": "10100011111111100111100011000101010111110011101110101110000000100111000011211211212212221111122212121121122211221111222221211221111121222221222111111111111111111111", "positions_angstrom": [[5.398, 7.88, 11.924], [4.009, 0.845, 6.081], [6.74, 2.307, 14.332], [4.506, 9.771, 6.196], [3.148, 3.468, 6.548], [2.521, 4.906, 7.145], [3.098, 5.175, 10.085], [8.94, 2.963, 9.583], [3.781, 0.062, 12.257], [7.158, 4.228, 12.697], [9.326, 0.242, 12.375], [10.332, 7.721, 16.942], [1.616, 5.35, 10.74], [10.398, 6.725, 12.204], [2.748, 1.478, 12.226], [4.399, 2.02, 8.441], [7.486, 9.611, 6.387], [4.102, 2.348, 10.018], [3.369, 2.635, 13.14], [2.73, 1.674, 10.592], [8.051, 7.697, 12.712], [7.993, 0.663, 6.246], [10.472, 0.589, 6.631], [8.596, 8.468, 5.973], [5.287, 0.2, 11.437], [8.453, 5.754, 10.9], [9.773, 7.464, 6.529], [3.448, 8.718, 5.485], [9.188, 4.302, 8.658], [6.199, 1.073, 15.255], [3.411, 1.947, 7.144], [7.264, 4.694, 11.148], [0.634, 7.739, 5.64], [10.074, 1.666, 12.223], [2.069, 1.305, 7.802], [1.037, 9.518, 18.732], [2.287, 7.237, 12.702], [8.985, 7.129, 11.538], [1.359, 6.823, 11.478], [7.531, 3.36, 10.279], [2.666, 6.396, 6.437], [0.243, 10.16, 9.026], [9.173, 8.33, 10.435], [3.918, 3.873, 10.516], [9.286, 2.642, 13.322], [9.349, 5.873, 6.456], [5.58, 9.852, 10.085], [3.437, 0.122, 15.946], [1.209, 7.948, 10.276], [8.902, 1.745, 8.524], [5.305, 1.738, 10.904], [9.834, 4.478, 7.17], [3.697, 6.577, 10.569], [7.92, 3.362, 13.822], [9.933, 2.454, 10.788], [1.863, 9.152, 7.325], [10.144, 7.732, 8.106], [6.03, 9.548, 5.614], [9.42, 3.087, 6.365], [0.948, 4.583, 7.319], [9.185, 1.55, 6.924], [3.348, 5.159, 8.502], [5.263, 6.94, 10.654], [7.209, 9.273, 7.95], [2.166, 7.961, 6.211], [6.45, 10.447, 12.478], [10.46, 8.584, 9.452], [5.936, 5.481, 10.815], [1.078, 0.036, 7.686], [4.611, 9.432, 7.794], [5.838, 8.989, 8.748], [5.655, 7.423, 9.137], [4.471, 6.348, 14.802], [6.375, 7.767, 20.785], [1.801, 4.288, 24.463], [5.88, 0.744, 20.818], [8.702, 2.716, 18.8], [4.24, 0.779, 24.513], [7.402, 2.53, 20.444], [0.793, 0.866, 20.842], [1.836, 2.541, 22.506], [9.235, 4.918, 17.36], [1.8, 0.788, 24.459], [7.053, 7.782, 24.464], [3.27, 0.757, 20.137], [5.678, 4.282, 22.99], [0.43, 4.284, 22.987], [8.346, 6.031, 24.087], [6.485, 5.334, 18.574], [7.188, 5.936, 20.392], [0.822, 2.774, 18.653], [2.426, 6.181, 20.287], [9.635, 0.288, 16.936], [4.243, 4.281, 24.514], [5.678, 0.78, 22.991], [9.491, 0.784, 24.515], [3.951, 10.341, 17.433], [1.838, 9.532, 22.505], [6.765, 1.328, 16.741], [9.494, 4.283, 24.513], [6.031, 2.553, 18.911], [8.43, 4.276, 20.717], [9.809, 2.535, 22.697], [3.239, 4.23, 20.47], [7.202, 7.394, 16.495], [8.344, 9.53, 24.089], [9.814, 9.536, 22.7], [4.561, 2.53, 22.7], [7.219, 9.613, 20.379], [3.802, 5.953, 18.615], [7.088, 6.033, 22.504], [9.812, 6.033, 22.694], [0.734, 7.873, 20.838], [10.328, 7.772, 18.953], [8.413, 0.799, 20.599], [2.032, 2.735, 17.039], [8.343, 2.532, 24.09], [4.563, 9.53, 22.697], [7.089, 9.527, 22.506], [7.052, 4.285, 24.46], [1.802, 7.781, 24.457], [8.048, 9.576, 13.307], [1.839, 6.029, 22.501], [4.739, 4.24, 19.031], [3.291, 7.973, 20.349], [4.563, 6.03, 22.697], [0.427, 0.786, 22.99], [8.776, 9.151, 19.107], [2.946, 9.303, 15.178], [0.659, 4.09, 20.867], [2.129, 9.545, 20.431], [2.023, 2.574, 20.418], [9.494, 7.781, 24.51], [8.952, 6.441, 19.612], [0.43, 7.782, 22.985], [5.681, 7.78, 22.99], [3.094, 6.03, 24.086], [3.093, 2.532, 24.088], [4.243, 7.78, 24.514], [9.864, 4.508, 19.241], [3.094, 9.529, 24.088], [7.086, 2.531, 22.507], [7.05, 0.781, 24.46], [4.898, 0.839, 18.904], [7.403, 3.539, 17.103], [8.168, 4.351, 15.068], [9.21, 8.944, 14.89], [5.231, 6.463, 16.845], [3.515, 2.629, 18.335], [6.246, 9.845, 18.644], [0.512, 9.547, 15.929], [0.958, 5.976, 18.965], [6.772, 10.084, 14.939], [2.372, 4.087, 15.785], [5.851, 4.304, 20.847], [3.961, 8.09, 13.502], [4.559, 1.083, 15.207], [9.933, 0.777, 19.026], [8.951, 6.448, 15.762], [2.021, 0.992, 16.08], [4.129, 4.138, 14.571], [5.272, 4.253, 16.586], [1.138, 1.335, 12.604], [7.785, 9.559, 16.902]]}, "structure_after_r2SCAN": {"cell_angstrom": [10.5, 10.5, 30.0], "elements": "O O O Si O Si Si Si O O O O O O Si O Si Si O O O O O O Si O Si O O Si Si Si O Si O O O Si Si O O O O O O O O Si O O O Si O Si O O O O O O Si O Si O Si O Si O Si O Si O O O O O O O Hf O O O O O O Hf Hf Hf O Hf O Hf O O Hf O O O O O O O O O O Hf O O Hf O O O O Hf O Hf Hf O O O O Hf O Hf O O Hf O O O Hf Hf O O Hf Hf Hf Hf O Hf Hf O O Hf Dy O O Dy O O Dy O O O O Y O Dy Y O Y O O Y", "tags": "10100011111111100111100011000101010111110011101110101110000000100111000011211211212212221111122212121121122211221111222221211221111121222221222111111111111111111111", "positions_angstrom": [[5.745, 7.709, 11.871], [4.009, 0.845, 6.081], [7.267, 2.403, 14.38], [4.506, 9.771, 6.196], [3.148, 3.468, 6.548], [2.521, 4.906, 7.145], [3.171, 5.156, 10.099], [9.122, 2.94, 9.584], [4.026, 0.093, 12.305], [7.223, 4.298, 12.757], [9.567, 0.378, 12.217], [10.942, 7.931, 16.708], [1.724, 5.406, 10.799], [10.569, 6.773, 12.283], [3.006, 1.504, 12.28], [4.399, 2.02, 8.441], [7.486, 9.611, 6.387], [4.216, 2.326, 10.02], [3.703, 2.666, 13.118], [2.9, 1.611, 10.64], [8.262, 7.703, 12.846], [7.993, 0.663, 6.246], [10.472, 0.589, 6.631], [8.596, 8.468, 5.973], [5.486, 0.236, 11.437], [8.625, 5.739, 11.019], [9.773, 7.464, 6.529], [3.448, 8.718, 5.485], [9.188, 4.302, 8.658], [6.702, 1.162, 15.267], [3.411, 1.947, 7.144], [7.442, 4.661, 11.177], [0.634, 7.739, 5.64], [10.378, 1.759, 12.094], [2.069, 1.305, 7.802], [1.835, 9.66, 18.539], [2.45, 7.422, 12.674], [9.133, 7.129, 11.634], [1.502, 6.903, 11.502], [7.827, 3.26, 10.492], [2.666, 6.396, 6.437], [0.243, 10.16, 9.026], [9.265, 8.319, 10.506], [3.986, 3.845, 10.497], [9.592, 2.843, 13.074], [9.349, 5.873, 6.456], [5.625, 9.836, 10.098], [4.028, 0.145, 15.894], [1.288, 7.953, 10.24], [8.902, 1.745, 8.524], [5.488, 1.76, 10.851], [9.834, 4.478, 7.17], [3.883, 6.466, 10.676], [8.288, 3.519, 13.735], [10.313, 2.471, 10.611], [1.863, 9.152, 7.325], [10.144, 7.732, 8.106], [6.03, 9.548, 5.614], [9.42, 3.087, 6.365], [0.948, 4.583, 7.319], [9.185, 1.55, 6.924], [3.348, 5.159, 8.502], [5.453, 6.81, 10.613], [7.209, 9.273, 7.95], [2.166, 7.961, 6.211], [6.68, 10.413, 12.43], [10.504, 8.578, 9.454], [6.144, 5.34, 10.586], [1.078, 0.036, 7.686], [4.611, 9.432, 7.794], [5.838, 8.989, 8.748], [5.655, 7.423, 9.137], [4.967, 6.384, 14.639], [7.245, 7.916, 20.615], [2.721, 4.446, 24.26], [6.764, 0.908, 20.604], [9.511, 2.852, 18.572], [5.16, 0.937, 24.31], [8.268, 2.675, 20.243], [1.662, 1.026, 20.634], [2.756, 2.7, 22.303], [9.96, 5.071, 17.137], [2.72, 0.946, 24.256], [7.972, 7.941, 24.261], [4.144, 0.891, 19.939], [6.597, 4.44, 22.787], [1.349, 4.443, 22.784], [9.265, 6.19, 23.884], [7.268, 5.483, 18.361], [8.028, 6.091, 20.174], [1.62, 2.922, 18.463], [3.211, 6.329, 20.086], [10.273, 0.411, 16.722], [5.162, 4.439, 24.311], [6.597, 0.939, 22.788], [10.41, 0.942, 24.312], [4.671, 10.394, 17.33], [2.758, 9.691, 22.302], [7.165, 1.426, 16.777], [10.413, 4.441, 24.31], [6.845, 2.756, 18.787], [9.284, 4.434, 20.484], [10.728, 2.694, 22.494], [4.079, 4.391, 20.326], [7.86, 7.493, 16.286], [9.264, 9.689, 23.886], [10.734, 9.694, 22.497], [5.48, 2.689, 22.497], [8.071, 9.762, 20.2], [4.583, 6.089, 18.433], [8.007, 6.192, 22.301], [10.732, 6.192, 22.491], [1.594, 7.994, 20.623], [11.158, 7.923, 18.722], [9.286, 0.948, 20.39], [2.837, 2.827, 16.891], [9.262, 2.691, 23.887], [5.482, 9.688, 22.494], [8.008, 9.686, 22.303], [7.972, 4.443, 24.257], [2.722, 7.94, 24.254], [8.393, 9.652, 13.212], [2.758, 6.188, 22.298], [5.537, 4.392, 18.895], [4.125, 8.104, 20.145], [5.482, 6.189, 22.494], [1.346, 0.945, 22.787], [9.599, 9.292, 18.929], [3.51, 9.334, 15.124], [1.532, 4.283, 20.645], [2.994, 9.696, 20.203], [2.878, 2.716, 20.212], [10.414, 7.939, 24.307], [9.78, 6.599, 19.39], [1.349, 7.94, 22.782], [6.6, 7.938, 22.787], [4.013, 6.188, 23.883], [4.012, 2.691, 23.886], [5.162, 7.938, 24.311], [10.688, 4.661, 18.997], [4.013, 9.688, 23.885], [8.006, 2.69, 22.304], [7.969, 0.94, 24.257], [5.787, 0.978, 18.664], [8.122, 3.716, 16.973], [8.7, 4.541, 14.891], [9.755, 9.094, 14.645], [5.893, 6.547, 16.634], [4.312, 2.772, 18.199], [7.04, 9.907, 18.496], [1.094, 9.701, 15.608], [1.772, 6.138, 18.696], [7.358, 10.228, 14.907], [3.095, 4.182, 15.644], [6.714, 4.489, 20.67], [4.291, 8.057, 13.405], [5.081, 1.15, 15.101], [10.76, 0.906, 18.801], [9.608, 6.593, 15.506], [2.639, 1.037, 16.035], [4.803, 4.192, 14.385], [5.978, 4.377, 16.41], [1.387, 1.404, 12.665], [8.508, 9.581, 16.779]]}, "notes_on_the_results": {"known_limit": "Where our DFT code holds a lanthanide's 4f shell in the core, it uses pslibrary's PAW files with an added f projector. That projector was set by agreement with VASP, so a repeat in VASP isn't wholly independent. "}, "run_times": ["melt and quench of 2 cells with the learned potential PET-MAD, 64 runs (164 atoms): 2,441 to 5,552 s each on 4 vCPUs (AMD EPYC, Intel Xeon).", "r²SCAN relaxation in our DFT code, 128 runs (164 atoms): 108 to 2,228 s each on 16 vCPUs (AMD EPYC, Intel Xeon).", "HSE06 single point in our DFT code, 4 runs (164 atoms): 458 to 1,429 s each on 16 vCPUs (AMD EPYC, Intel Xeon)."]}